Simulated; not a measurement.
{"formula": "Th2S3", "space_group": "Pnma", "property": "relaxed structure and ground state", "method": {"name": "rev-vdW-DF2", "program": "VASP 6.6.1", "in_general": "The crystal is relaxed with density functional theory in VASP, a plane-wave PAW code, using rev-vdW-DF2, a nonlocal van der Waals functional, with spin. DFT starts from a learned potential's guess (PET-MAD or PET-OMat) where that lies near the starting structure, and from the starting structure too where the guess goes far. A few collinear magnetic orders are tried wherever a moment survives, and the relaxation keeps the starting symmetry unless such an order lowers it. All this is at 0 K, for perfectly ordered crystals, without zero-point energy, spin–orbit coupling or a Hubbard U. VASP gives the energies, forces and stresses, and our own optimiser moves the atoms and the cell, with the stress corrected for the finite cutoff."}, "notes": ["Thorium has no stable isotope, so this crystal is radioactive."], "structure": {"cell": {"a": 10.856, "b": 3.921, "c": 10.821}, "sites": [["Th", "4c", 0.0162, 0.25, 0.1842], ["Th", "4c", 0.1961, 0.25, 0.5136], ["S", "4c", 0.125, 0.25, 0.9439], ["S", "4c", 0.2779, 0.25, 0.2057], ["S", "4c", 0.448, 0.25, 0.877]], "relaxed_in": "rev-vdW-DF2", "starting_structure": "a calculated one from the Materials Project", "before_relaxation": {"space_group": "Pnma", "cell": {"a": 10.877, "b": 3.933, "c": 10.972}, "sites": [["Th", "4c", 0.0184, 0.25, 0.1841], ["Th", "4c", 0.1953, 0.25, 0.5145], ["S", "4c", 0.1241, 0.25, 0.9446], ["S", "4c", 0.2811, 0.25, 0.2023], ["S", "4c", 0.4469, 0.25, 0.8764]]}}, "values": {"volume_Å3_per_atom": 23.03, "density_g_per_cm3": 8.08, "formation_energy_eV_per_atom": -2.084, "band_gap_eV": 0.0, "magnetic_order": "none"}, "notes_on_the_results": {"notes": ["Relaxed Th₂S₃: space group Pnma, 20 atoms in the primitive cell, 23.03 Å³ per atom, 8.08 g/cm³", "Neighbours: Th1 has 7 S (4 at 2.85, 1 at 2.86 and 2 at 2.89 Å) and 2 Th at 3.92 Å. Th2 has 8 S (7 at 2.86 to 2.94 and 1 at 3.45 Å). S1 has 5 Th (2 at 2.85 and 3 at 2.86 Å). S2 has 5 Th (2 at 2.85, 2 at 2.87 and 1 at 3.45 Å). S3 has 5 Th (2 at 2.89, 2 at 2.91 and 1 at 2.94 Å).", "Formation energy: −2.084 eV per atom, from fcc Th (space group Fm-3m) and orthorhombic S₈ (space group Fddd).", "Magnetism: no moments. No lower state came from starting with parallel spins.", "Band gap (rev-vdW-DF2): none, so it is a metal. The density of states at the Fermi level, averaged over about 0.1 eV, is 0.65 per eV per atom."]}, "run_times": {"this_calculation": ["VASP, rev-vdW-DF2 single point, 4 runs (20 atoms): from 2.5 min (12 k-points, spin-polarised, light settings) to 3.7 min (48 k-points, spin-polarised, light settings) on 32 vCPUs, summing to 13 min.", "The learned potential PET-OMat, finite-difference Hessian to precondition DFT's relaxation (20 atoms): 12 s on 4 vCPUs (Intel Xeon).", "VASP, rev-vdW-DF2 relaxation (20 atoms, 40 k-points, 5 steps): 8.3 min on 32 vCPUs (AMD EPYC).", "VASP, rev-vdW-DF2 single point with band energies (20 atoms, 96 k-points, bands at 65 k-points): 5.2 min on 32 vCPUs (AMD EPYC).", "Together these used 14 vCPU-hours."]}}